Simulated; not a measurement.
{"formula": "NbSeS", "space_group": "P-6m2", "property": "Bader charges", "method": {"name": "r²SCAN+rVV10, with Bader's analysis of the density", "program": "our DFT code", "known_error": "In our tests on over 100 crystals, our DFT code's and VASP's mean charges of an element differed by 0.01 e in the median, and by about 0.3 e at most, in perchlorates, where our DFT code's match a calculation with all the electrons."}, "notes": ["Sites are numbered by element in the order of the structure's list, and are given only where an element's atoms differ by 0.05 e or more.", "A Bader charge is not an oxidation state: in a salt it's usually smaller, and in an alloy it also counts how the atoms share the space.", "Our own script averages the atoms' charges, and gives any maximum of the density on a bond between two like atoms of a non-metal or metalloid to those atoms.", "Electrons between the atoms, as in an electride, count as an atom's unless the density has a maximum there.", "The remaining notes are on the crystal's structure and ground state.", "r²SCAN+rVV10 can give a metal moments that are too large, or that the real one lacks, and can choose the wrong order."], "caution": "The crystal's structure or ground state is in some doubt; see the notes after the results.", "structure": {"cell": {"a": 3.408, "c": 12.448}, "sites": [["Nb", "1a", 0, 0, 0], ["Nb", "1b", 0, 0, 0.5], ["Se", "2h", "1/3", "2/3", 0.1356], ["S", "2i", "2/3", "1/3", 0.3766]], "relaxed_in": "r²SCAN+rVV10", "starting_structure": "a calculated one from the Open Quantum Materials Database"}, "values": {"mean_charges_e": {"Nb": 1.63, "Se": -0.73, "S": -0.9}, "charges_of_unlike_sites_e": {"Nb1": 1.51, "Nb2": 1.74}, "mean_basin_volumes_Å3": {"Nb": 13.3, "Se": 25.6, "S": 23.7}}, "ground_state": {"method": "r²SCAN+rVV10", "program": "our DFT code", "energy_above_hull_meV_per_atom": 19, "magnetic_order": "ferromagnetic", "kind_of_order_is_decided_in_this_method": false}, "notes_on_the_results": {"notes": ["The remaining notes are on the crystal's structure and ground state.", "Another structure of this formula, one from the Materials Project in space group P-3m1, lies 7 meV per atom below the crystal.", "The magnetic order is undecided, since the lowest states are too close to rank with confidence."]}, "run_times": {"this_property": ["Our DFT code, r²SCAN+rVV10 single point with Bader charges (6 atoms, 1,024 k-points, spin-polarised): 3.2 min on 4 vCPUs (Intel Xeon)."]}}